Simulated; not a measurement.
{"step": "SiH3N(CH3)2* → N(CH3)2* + SiH3*", "face": "tetragonal MoSi₂(110)", "about": "Part of a network of reactions for the thermal atomic layer deposition of MoSi2 on itself. The slab was cut from the crystal at rev-vdW-DF2's lattice (a = 3.215, c = 7.867 Å), and is 6.8 Å thick, with its lowest 50% of atoms held and Mo and Si outermost. In rev-vdW-DF2 its surface energy is 8% above that of the lowest face that was tried, (112), at chemical potentials midway between those of the film's equilibria with its two neighbouring solids. In rev-vdW-DF2's tests of this slab with Cl, CO and an adatom, a finer k-mesh than the energies' moved an energy of adsorption by up to 0.005 eV (0.2%), a wider cell (where the site was the same) by 0.007 eV (0.3%), and more held layers by 0.04 eV (2.1%), where the percentages are of those energies' mean size. The film is taken to be this form of the crystal, though it may grow in another, or be amorphous.", "method": "Plane-wave PAW DFT in our DFT code. rev-vdW-DF2 made the structures and vibrations, from starts that learned potentials proposed, and r²SCAN+rVV10, optB88-vdW and RPBE are single points on those structures. optB88-vdW is close kin to rev-vdW-DF2, so their agreement shows little, and RPBE has no dispersion, so it binds large fragments too weakly. A star marks what is adsorbed. Each fragment is alone in its cell on a clean face, where a film that grows is crowded and rough. Energies are electronic, with no zero-point energy unless they say so. The slab is Mo28Si56, with its lowest 42 atoms held, in a cell of 1.25 nm² by 25 Å, with a dipole correction. Its k-mesh is 2×2 shifted for structures and 3×3 for energies, which are extrapolated from a Gaussian smearing of 0.2 eV. Each energy had a search for lower electronic states. rev-vdW-DF2's also tested for a magnet, and the other methods have spin only where it found one. Wavenumbers are with the slab held still, so by the reduced mass the stretch of a bond to one of its atoms is too low, by up to about half where that atom is much the lighter. Reactants and products are each at their lowest found, and apart, from runs that aren't among those timed here. For a metal complex that any cycle doses, a whole silane, H2, O2, O3 and N2O, that is only among the forms in which it lands from the gas. Free molecules and solids were relaxed in rev-vdW-DF2 too, in cells and meshes of their own, and each method has one cutoff for them and the slab. Atoms count as bonded within 1.22 times the sum of their covalent radii plus 0.1 Å, and hollows of different stacking aren't told apart.", "search": "The learned potential PET-MAD began 18 scans and 40 guesses with the bonds half made, and refined the lowest, which it also tried at 24 other places. Another learned potential climbed from 32 copies of the lowest tops. DFT tried 3 of the lowest paths, and a lower one may exist. Moves between sites and conformers are taken to be faster than the step. One calculator jumped between all these structures, which is the likely cause of any warning on its trajectory's energy.", "known_errors": ["Against 15 barriers of small molecules on Ru, Rh, Ir and NiAl, derived from measurements (three are those of functionals that match molecular beams, one of them RPBE), the mean absolute error was 0.41 eV (46% of the mean size) in rev-vdW-DF2, 0.50 (55%) in r²SCAN+rVV10, 0.35 (39%) in optB88-vdW and 0.16 (18%) in RPBE. On average rev-vdW-DF2 put the 7 from the gas 0.56 eV (77%) too low, the 5 splittings on the surface 0.29 eV (31%) too low and the 3 recombinations 0.28 eV (22%) too high. In rev-vdW-DF2, 29 differences between them of over 0.2 eV (0.87 on average) were 58% off, and 86% had the right sign. So rev-vdW-DF2 missed our pass mark (0.2 eV and 25%, with differences under 50% off and 85% right in sign). RPBE met it. Trends between faces are barely tested. No measured case had a halogen, a precursor or a large ligand, or was on Mo or a silicide.", "A random 162 steps were searched again on PET-MAD alone, about three times as hard and from another seed. In rev-vdW-DF2 its top was over 0.1 eV lower (about 14% of a typical barrier) in 24, and that much higher in 11. Only 10 of the lower ones were converged saddles that lead to the products, and those were at most 0.5 eV lower.", "As a test of the program alone, VASP made r²SCAN+rVV10 single points on the same structures for 1099 steps of smaller fragments without spin. Its barriers differed from our DFT code's by a mean 0.004 eV (0.6% of their mean size), and by at most 0.03."], "outcome": "The top is a saddle that was converged on DFT's forces, with a negative curvature along its mode. DFT relaxations from its two sides gave the structures before and after it. Those could stop at 0.05 eV/Å, so either may be a shelf and no true minimum.", "top_above_the_reactants_eV": {"rev-vdW-DF2": 0.74, "r²SCAN+rVV10": 0.91, "optB88-vdW": 0.73, "RPBE": 0.78, "range": "0.18 eV, 23% of their mean size (0.18 eV without RPBE)"}, "top_above_the_free_molecule_eV": {"rev-vdW-DF2": -1.06, "r²SCAN+rVV10": -0.99, "optB88-vdW": -0.98, "RPBE": 0.24, "range": "1.30 eV, 159% of their mean size (0.08 eV without RPBE)", "signs": "differ, but only by RPBE's"}, "reaction_energy_eV": {"rev-vdW-DF2": 0.22, "r²SCAN+rVV10": 0.37, "optB88-vdW": 0.2, "RPBE": 0.09, "range": "0.28 eV, 127% of their mean size (0.17 eV without RPBE)", "signs": "agree"}, "rates": {"about": "By transition-state theory, at kT/h over the highest in free energy of the top and the two sides, with no tunnelling, diffusion or count of equivalent paths. Where two fragments meet, a constant is per site, and is to be multiplied by both coverages. The adsorbate's atoms vibrate harmonically on a rigid slab, with imaginary modes and those under 50 cm⁻¹ raised to that, which understates the entropy of what is loosely bound.", "°C": [200, 300, 400], "forward": {"rev-vdW-DF2_zero_point_change_to_the_top_eV": -0.03, "rev-vdW-DF2_prefactor_over_the_top_at_300_°C_per_s": "2.9e+12", "log10_rate_constant_per_s": {"rev-vdW-DF2": [4.9, 6.2, 7.2], "r²SCAN+rVV10": [3.0, 4.7, 5.9], "optB88-vdW": [5.0, 6.3, 7.2], "RPBE": [4.4, 5.8, 6.8], "range": [2.0, 1.6, 1.3], "range_without_RPBE": [2.0, 1.6, 1.3]}}, "backward": {"rev-vdW-DF2_zero_point_change_to_the_top_eV": 0.03, "rev-vdW-DF2_prefactor_over_the_top_at_300_°C_per_s": "2.4e+11", "log10_rate_constant_per_s": {"rev-vdW-DF2": [5.6, 6.6, 7.3], "r²SCAN+rVV10": [5.3, 6.4, 7.1], "optB88-vdW": [5.5, 6.5, 7.2], "RPBE": [3.8, 5.1, 6.0], "range": [1.8, 1.5, 1.3], "range_without_RPBE": [0.3, 0.2, 0.2]}}, "from_the_gas": {"about": "Of an ideal gas that is trapped at every collision, and then either leaves or takes this step, on 15 sites a nm².", "collisions_per_site_and_s_at_10_Pa": [9300.0, 8500.0, 7800.0], "log10_chance_per_collision": {"rev-vdW-DF2": [0.0, 0.0, 0.0], "r²SCAN+rVV10": [0.0, 0.0, 0.0], "optB88-vdW": [0.0, 0.0, 0.0], "RPBE": [-8.4, -7.9, -7.5], "range": [8.4, 7.9, 7.5], "range_without_RPBE": [0.0, 0.0, 0.0]}}}, "in_rev-vdW-DF2": {"apart": {"SiH3N(CH3)2*": "N to 1 Si; Si to 1 Mo and 1 Si; H to 1 Mo", "N(CH3)2*": "N to 1 Mo", "SiH3*": "Si to 1 Mo and 1 Si; H to 1 Mo"}, "along_the_path": {"before": {"eV_against_the_top_on_the_structures_mesh": -0.41, "parting_N5–Si10_Å": 1.98, "bonded": "N to 1 Mo; Si to 1 Mo and 2 Si; H to 1 Mo"}, "top": {"eV_against_the_top_on_the_structures_mesh": 0.0, "parting_N5–Si10_Å": 2.58, "bonded": "N to 1 Mo; Si to 1 Mo and 1 Si; H to 1 Mo"}, "after": {"eV_against_the_top_on_the_structures_mesh": -0.37, "parting_N5–Si10_Å": 3.63, "bonded": "N to 1 Mo; Si to 1 Mo and 1 Si; H to 1 Mo"}}, "at_the_top": {"bonds_to_the_slab_Å": {"N5–Mo(s)": [2.17], "Si10–Si(s)": [2.42], "Si10–Mo(s)": [2.66], "H13–Mo(s)": [1.86]}, "own_bonds_Å": {"C1–N5": 1.46, "N5–C6": 1.47, "Si10–H11": 1.5, "Si10–H12": 1.5, "Si10–H13": 1.69}, "bader_charge_e": -0.52, "bader_charges_e": {"C1": 0.32, "N5": -1.04, "C6": 0.31, "Si10": 1.74}, "work_function_eV": {"clean": 4.45, "with_it": 4.25}, "d_band_centre_of_the_bonded_atoms_when_clean_eV": -0.11, "largest_move_of_a_slab_atom_Å": 0.14, "wavenumbers_cm-1": "183i 89 91 131 188 216 242 256 287 312 328 421 482 522 625 809 879 900 1009 1054 1088 1108 1178 1217 1373 1391 1409 1419 1421 1434 1437 2081 2102 2854 2873 2911 2920 2936 2997", "structure_Å": "C1 0.00 0.00 2.87; H2 0.72 -0.83 2.97; H3 -0.90 -0.39 2.37; H4 -0.30 0.31 3.89; N5 0.57 1.13 2.14; C6 1.54 1.80 3.02; H7 1.10 1.96 4.03; H8 2.45 1.18 3.14; H9 1.84 2.77 2.61; Si10 -1.47 2.70 2.11; H11 -2.30 2.10 3.21; H12 -0.36 3.50 2.72; H13 -2.55 3.96 1.81; Mo(s) 1.08 1.05 0.03; Si(s) -1.56 1.42 0.07; Mo(s) -2.31 4.00 -0.04"}}, "run_times": ["a search for a fragment's poses with the learned potential PET-MAD (97 atoms): 866 s on 16 vCPUs (AMD EPYC).", "a search for a step's saddles with the learned potential PET-MAD (97 atoms): 2,251 s on 16 vCPUs (Intel Xeon).", "rev-vdW-DF2 search for a saddle and its ends in our DFT code, with the learned potential PET-MAD choosing the steps, 2 runs (97 atoms): 536 to 1,217 s each on 16 vCPUs (AMD EPYC, Intel Xeon).", "rev-vdW-DF2 relaxation of a slab in our DFT code (84 atoms): 23 s on 16 vCPUs (AMD EPYC).", "rev-vdW-DF2 single point on a slab in our DFT code, with a search for lower electronic states, 3 runs (84 to 97 atoms): 23 to 313 s each on 16 vCPUs (AMD EPYC).", "r²SCAN+rVV10 single point on a slab in our DFT code, with a search for lower electronic states, 2 runs (84 to 97 atoms): 89 to 434 s each on 16 vCPUs (AMD EPYC, Intel Xeon).", "optB88-vdW single point on a slab in our DFT code, with a search for lower electronic states, 2 runs (84 to 97 atoms): 34 to 36 s each on 16 vCPUs (AMD EPYC).", "RPBE single point on a slab in our DFT code, with a search for lower electronic states, 2 runs (84 to 97 atoms): 37 to 46 s each on 16 vCPUs (AMD EPYC).", "searches for saddles and their ends with a learned potential, and not DFT (97 atoms): 17 s on one shared H100.", "rev-vdW-DF2 force constants of an adsorbate by finite differences in our DFT code, 3 runs (97 atoms): 275 to 851 s each on 16 vCPUs (AMD EPYC, Intel Xeon)."]}